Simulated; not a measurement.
{"formula": "Ag2Co2US6", "space_group": "C2/m", "property": "orbital make-up of the electronic states", "method": {"name": "r²SCAN, with Löwdin's projections of the states", "program": "our DFT code", "known_error": "In our tests on 61 crystals, our DFT code and VASP agreed within 0.05 eV on a centre and 1 point on a share nine times in ten, but another choice of orbitals often changes a share by 10 to 60% of itself, and typically moves a centre by 0.1 eV, or by 0.3 for an early metal's d and 0.7 for a metal's p."}, "notes": ["Our DFT code projects the states on free atoms' orbitals, made orthogonal by Löwdin's method, and our own script averages over energy, so counts and shares are approximate.", "A shell's centre is the mean energy of the middle 80% of its filled states, over all its element's atoms, and its marks are the means around their 10% and 90% points. Its count includes its share of the bonds, so a formally empty shell has one too.", "Energies are from the Fermi level, and states are counted down to −12 eV, or −17 for U 6d and S 3p. A shell may have gaps between its marks, so its centre is a mean and needn't be a level. Weight in a distant band can pull a mark far out, and the centre too.", "In reality the 5f states of U are much changed by spin–orbit coupling and by correlation, which are left out, so their figures are only a rough guide.", "Densities of states are of both spins, and are converged to about 5%, except beside narrow peaks and in dips. Those at the Fermi level are averaged over about 0.1 eV, so beside a steep edge they take in its tail.", "The rest of the states lies in shells that aren't named, such as most elements' outer s, or in no orbital, as between the atoms. Most metals' empty p shells aren't projected on, so their neighbours' counts and shares take in part of that weight.", "The d shell of U is wide enough to take in part of the neighbours' states, so its weight in the filled states and at the Fermi level can be too high.", "The remaining notes are on the crystal's structure and ground state.", "A partly filled 5f shell has several states in r²SCAN, and a calculation can end in one that is up to 0.1 eV per atom above the lowest, with another gap and another ranking of the magnetic orders.", "The ground state's moments on uranium are the spins alone, without the orbital moments that spin–orbit coupling brings. The real moments on uranium, and their order, may be quite different, or they may vanish.", "r²SCAN puts the filled 5f levels of uranium too high and the empty ones too low, which can close a gap, and then makes its magnetic order unreliable.", "Without a U, r²SCAN can turn an insulating sulfide or selenide with moments into a metal, as r²SCAN did GaV₄S₈ in our tests, though most such metals had no gap in HSE06 either.", "r²SCAN can give a metal moments that are too large, or that the real one lacks, and can choose the wrong order."], "caution": "The crystal's structure or ground state is in some doubt; see the notes after the results.", "values": {"filled_shells": {"Ag 4d": {"electrons_per_atom": 9.8, "centre_eV": -4.24, "lower_mark_eV": -5.5, "upper_mark_eV": -2.6}, "Co 3d": {"electrons_per_atom": 7.7, "centre_eV": -2.18, "lower_mark_eV": -4.6, "upper_mark_eV": -1.1}, "U 6d": {"electrons_per_atom": 2.6, "centre_eV": null, "lower_mark_eV": null, "upper_mark_eV": -2.0}, "U 5f": {"electrons_per_atom": 2.9, "centre_eV": -1.28, "lower_mark_eV": -3.5, "upper_mark_eV": -0.5}, "S 3p": {"electrons_per_atom": 4.5, "centre_eV": -3.96, "lower_mark_eV": -6.2, "upper_mark_eV": -1.6}}, "states_at_the_fermi_level_per_eV_per_atom": 0.17, "mean_states_per_eV_per_atom_in_ranges_from_the_fermi_level": {"−1.5 to 0 eV": 0.63, "−0.3 to 0 eV": 0.21, "0 to 0.3 eV": 0.25, "0 to 1.5 eV": 0.73}, "shares_at_the_fermi_level_percent": {"Co 3d": 36, "S 3p": 29, "U 5f": 22, "U 6d": 2, "Ag 4d": 2, "the rest": 9}, "states_at_the_fermi_level_per_eV_per_atom_of_its_element": {"Ag 4d": 0.018, "Co 3d": 0.33, "U 6d": 0.039, "U 5f": 0.41, "S 3p": 0.089}}, "structure": {"cell": {"a": 5.98, "b": 10.433, "c": 6.586, "beta": 103.18}, "sites": [["Ag", "4g", 0, 0.1394, 0], ["Co", "4h", 0, 0.3345, 0.5], ["U", "2c", 0, 0, 0.5], ["S", "4i", 0.3269, 0, 0.289], ["S", "8j", 0.2358, 0.1902, 0.7111]], "relaxed_in": "r²SCAN", "starting_structure": "a calculated one from the Alexandria database"}, "ground_state": {"method": "r²SCAN", "program": "our DFT code", "energy_above_hull_meV_per_atom": 65, "magnetic_order": "ferromagnetic", "kind_of_order_is_decided_in_this_method": false}, "notes_on_the_results": {"notes": ["Part of U 6d lies far down, among the s bands, which pull its lower mark down to −13.9 eV, and can pull its centre too, which comes out at −6.17 eV, so neither is given as a value.", "Within 1.5 eV of the Fermi level the density of states, per eV and atom and averaged over about 0.1 eV, is highest (1.52) at the lower end of that range. Within 1.5 eV of the Fermi level it is lowest (0.084) at −0.45 eV.", "The remaining notes are on the crystal's structure and ground state.", "The magnetic order is undecided, since an order that lay near or below parallel spins in rougher runs has no final run on this structure."]}, "run_times": {"this_property": ["Our DFT code, r²SCAN single point with density of states (22 atoms, 150 k-points, 704-point k-mesh for the density of states, spin-polarised): 7.9 min on 32 vCPUs (Intel Xeon)."]}}